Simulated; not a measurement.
{"formula": "PtSbS", "space_group": "P2_13", "property": "electron–phonon coupling and superconductivity", "method": {"name": "Harmonic phonons and their coupling to the electrons by linear response in PBEsol, with spin–orbit coupling, and then the isotropic Eliashberg equations, with an assumed μ* of 0.13, the conventional value (arXiv:cond-mat/9604124), which we take at the phonons' root mean square energy", "program": "dft", "known_error": "In our tests on 11 heavy superconductors it gave 0.4 to 3.4 times the measured transition temperatures, and typically 0.8 times."}, "notes": ["The mesh of phonons stands for a supercell 12 Å wide. The electrons' smearing of 0.4 eV, with which the phonons were calculated, can hide a weak charge-density wave. For the sums over the Fermi surface, the phonons and their coupling were interpolated onto a much denser mesh.", "Our own script gets the gap at 0 K, which is Δ and not 2Δ, from the isotropic transition by Mitrović's fit, the coherence length from that gap, and the penetration depth from λ and the plasma energy, as means over directions for a crystal without defects.", "It's in PBEsol since we don't run r²SCAN's linear response with spin–orbit coupling."], "caution": "Some of these results are doubtful; see the notes after them.", "structure": {"cell": {"a": 6.244}, "sites": [["Pt", "4a", 0.2572, 0.2572, 0.2572], ["Sb", "4a", 0.6285, 0.6285, 0.6285], ["S", "4a", 0.8619, 0.8619, 0.8619]], "relaxed_in": "r²SCAN", "starting_structure": "a calculated one from the Materials Project"}, "values": {"electron_phonon_coupling_lambda": 0.6, "lambda_by_the_element_that_moves": {"Pt": 0.23, "Sb": 0.17, "S": 0.2}, "three_lowest_branches_share_of_lambda_percent": 15, "most_strongly_coupled_share_of_the_zone_that_gives_half_of_lambda_percent": 47, "superconducting_temperature_K": 2.3, "superconducting_temperature_at_other_mu_star_K": {"0.10": 3.4, "0.16": 1.4}, "superconducting_temperature_anisotropic_K": 2.6, "superconducting_temperature_by_mcmillans_formula_K": 2.7, "superconducting_temperature_by_allen_and_dynes_formula_K": 2.7, "superconducting_gap_meV": 0.35, "gap_spread_percent": 54, "london_penetration_depth_nm": 91, "coherence_length_nm": 130, "sommerfeld_coefficient_with_phonon_enhancement_mJ_per_K2_per_mol_of_formula_units": 5.6, "states_of_both_spins_at_fermi_level_per_eV_per_atom": 0.5, "plasma_energy_eV": 2.7, "root_mean_square_fermi_speed_1e6_m_per_s": 0.34, "coupling_weighted_logarithmic_mean_phonon_energy_meV": 15, "coupling_weighted_root_mean_square_phonon_energy_meV": 20, "lambda_times_mean_square_phonon_energy_meV2": 240, "phonon_energy_below_which_half_of_lambda_lies_meV": 12, "highest_phonon_energy_meV": 35}, "measured": ["The measured superconducting critical temperature is 0.15 K, from the onset of zero resistance, on a polycrystal (Mizutani et al., arXiv:1908.11507, 2019).", "The measured Sommerfeld coefficient is 4.22 mJ/K² per mole of formula units, from 2 to 4.5 K, from the heat capacity, on a polycrystal (Mizutani et al., arXiv:1908.11507, 2019).", "A measured coefficient includes the enhancement of the electrons' mass by phonons and by spin fluctuations.", "Measured: Sommerfeld coefficient 1.41 mJ/(K² mol of atoms) (from 2 to 4.5 K, from the heat capacity, on a polycrystal)."], "ground_state": {"method": "r²SCAN", "program": "dft", "energy_above_hull_meV_per_atom": 29, "magnetic_order": "none"}, "notes_on_the_results": {"notes": ["The values aren't for the structure given, but for the one to which it relaxes again in PBEsol without spin–orbit coupling, where its volume is 3.2% smaller.", "The density of states is averaged over much less than 0.1 eV, and a mean over that range differs from it.", "The anisotropic transition temperature is from equations that let the gap vary over the Fermi surface, and follow the density of states away from the Fermi level. At a quarter of that temperature, the middle 90% of the states at the Fermi level have gaps of 0.27 to 0.48 meV, a spread of 54% of their mean.", "With an eighth of the points on the mesh for the Fermi surface, λ comes out within 1%, and the transition within 0.1 K. The density of states on the mesh for the Fermi surface is 4% above the converged one, so λ is probably about as much too high. The figure that is given for the states at the Fermi level is the converged one, and not the mesh's. The phonons' own mesh wasn't refined."]}, "run_times": {"this_property": ["PBEsol single point, 2 runs (12 atoms): 8 s (54 k-points) and 16 s (432 k-points) on 4 vCPUs (AMD EPYC).", "PBEsol relaxation (12 atoms, 250 k-points, 6 steps): 20 s on 4 vCPUs (AMD EPYC).", "PBEsol+SOC DFPT electron–phonon coupling with its ground state, Boltzmann resistivity and Eliashberg equations (12 atoms, 6×6×6 k-mesh, 2×2×2 q-mesh, 14×14×14 fine k- and q-mesh): 25 min on 60 vCPUs (Intel Xeon).", "Together these used 25 vCPU-hours."]}}